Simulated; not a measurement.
{"material": "amorphous SiO₂/largely crystalline HfO₂ with an oxide layer of Tb, at 10.9×10¹⁴ cations/cm²", "family": "thinner and thicker dipole layers between amorphous silica and largely crystalline hafnia", "design": {"dopant": "Tb", "codopant": null, "share": 50, "cations": 12}, "added_cations_1e14_per_cm2": {"Tb": 10.88}, "method": "Learned potentials made this structure. NEP89 quenched the two films, and PET-MAD relaxed them, and then, with every mass set to 25 u, melted the middle of the stack at 5000 K, held it at 3200 K for 4.5 ps, cooled it to 1400 K in 9 ps and then to 100 K, and relaxed it. r²SCAN in our DFT code at 500 eV (PAW, Γ point, dipole correction) then relaxed it for up to 12 steps, towards 0.12 eV/Å. Atoms tagged 0 stayed where the potentials put them, and those tagged 2 moved as one body. The undoped stacks' and crystalline oxides' values were calculated beforehand in our DFT code, with the same PAW files. A threshold shift is the vacuum step of a blank, which is the same stack with a layer of HfO₂, less this stack's. The learned potential is poor for open 4f shells, so it melted Y in place of Tb, and only the DFT relaxation tells the two apart. There Tb is trivalent, with its 4f electrons held in the core, so their levels are left out of the gap. The blank's layer has as many cations as this one. What HSE06 adds to the blank is taken from a blank with eight. No cell was tested for whether bonds still join the silica to the hafnia.", "check_against_measurements": "At this dose the method failed its check. With La, Al and Y, mean shifts from the blank were 0.37 V off, where predicting no shift gives 0.29, though the three came out in the measured order. From the stack with no layer, which wasn't the check's zero, they were 0.20 V off. The measured values were interpolated or scaled from other doses, and the other elements and quantities are unchecked at this one. No measured shift was compared for Tb.", "limits": "There is no silicon channel, gate metal or fixed charge, and the layer was put at the interface by hand. The potentials have no explicit long-range electrostatics. PET-MAD's energies favour large dipoles more than r²SCAN's do, so it probably exaggerates differences between layers. The slab's free faces can set its gap. The melt's height is fixed by an assumed volume for each oxide, which the added thickness mostly repeats.", "note": "This is one small glass. Its step scatters from glass to glass by 0.6 to 1.2 V, depending on the layer, so only the mean of many is a prediction. A state's shares are as our DFT code divides it among the atoms, and another division would give other shares.", "caution": "Some of these results are doubtful; see the notes after them.", "zero_of_the_shifts": "The blank only adds HfO₂ to HfO₂, which should shift nothing, yet its vacuum step lies 0.41 ± 0.05 V from that of the stack with no layer, for an unknown cause. So the zero of these shifts is unsure by about that much, and those from the blank were mostly more negative than the measured ones.", "threshold_shift_of_all_cells_V": {"mean": -0.633, "standard_error": 0.089, "cells": 128, "mean_from_the_stack_with_no_layer": -0.223}, "r2SCAN": {"vacuum_step_hafnia_less_silica_eV": -0.348, "slab_gap_eV": 4.203, "highest_filled_state_shares": {"O": 0.94, "Si": 0.0, "Hf": 0.02, "Tb": 0.04}, "lowest_empty_state_shares": {"O": 0.64, "Si": 0.1, "Hf": 0.07, "Tb": 0.2}, "threshold_shift_V": -1.931, "largest_force_left_eV_per_angstrom": 0.096, "dopants": {"Tb": {"effective_coordination_number": 5.21, "oxygen_bond_angstrom": 2.269, "share_of_its_oxygens_on_Si": 0.45, "share_of_its_oxygens_on_Hf": 0.3}}, "Si_O_Si_bridges": 42, "oxygens_on_one_Si": 12, "O_O_bonds": 0}, "structure_from_the_learned_potentials": {"cell_angstrom": [10.5, 10.5, 31.0], "elements": "O O O Si O O Si O O Si Si Si O O Si Si O Si O Si O Si Si Si O O Si O Si O O O Si Si O O Si O O Si O O Si O O O O O O O O O O Si O Si Si O O Si O O O O O O O O Si O O O O Hf Hf O O O O O O O O Hf Hf O O Hf O O O Hf O O O O Hf Hf O O O O Hf O Hf O O O Hf O Hf Hf O O O O O Hf Hf Hf O O O Hf Hf O O Hf O Hf O O O Hf O Hf O O O O Hf O Hf O O O O Tb Tb Tb O Tb O Tb O O O O Tb O O O Tb O O Tb O Tb Tb Tb O Tb O O", "tags": "011011110011110001000010000011011101011110111101000011001110011110001010212112212221211212111111112222111222212212111221122122111222221121122211111111111111111111111111111111", "positions_angstrom": [[9.99, 1.163, 5.601], [7.152, 0.902, 11.265], [6.042, 6.39, 12.618], [6.334, 0.602, 7.391], [10.273, 7.989, 9.539], [5.264, 0.265, 19.812], [9.253, 3.472, 11.525], [0.022, 8.638, 12.048], [8.33, 4.993, 8.093], [7.31, 4.896, 9.357], [0.183, 1.779, 9.489], [4.523, 8.682, 10.178], [8.297, 9.22, 10.406], [10.496, 2.969, 10.59], [10.016, 8.405, 7.981], [2.273, 7.023, 7.211], [2.165, 5.665, 6.313], [6.783, 7.144, 11.388], [5.89, 4.426, 8.677], [10.462, 2.546, 6.39], [2.137, 4.033, 8.382], [7.879, 7.685, 6.168], [3.627, 3.633, 11.76], [8.198, 4.75, 6.476], [9.816, 9.944, 7.481], [5.176, 10.099, 6.839], [4.969, 8.501, 7.061], [7.59, 0.715, 6.372], [7.675, 1.021, 12.824], [6.915, 6.29, 10.031], [8.616, 7.689, 7.605], [3.626, 2.058, 11.357], [1.129, 5.105, 12.283], [9.472, 8.276, 10.92], [2.608, 6.528, 8.736], [8.05, 4.011, 10.557], [9.007, 10.452, 6.156], [4.383, 2.62, 16.064], [3.632, 4.592, 10.448], [7.927, 0.21, 10.043], [2.07, 1.327, 14.711], [3.49, 7.952, 6.616], [5.917, 4.978, 13.509], [5.905, 8.468, 11.079], [9.387, 0.877, 9.835], [7.805, 0.328, 19.963], [8.546, 9.016, 5.404], [8.851, 2.282, 12.593], [6.987, 0.029, 8.756], [0.841, 7.789, 7.26], [8.214, 6.169, 5.634], [1.482, 3.083, 6.029], [3.391, 7.87, 10.956], [1.185, 2.233, 15.815], [6.249, 7.796, 6.323], [5.566, 3.624, 7.278], [2.39, 5.167, 9.566], [1.088, 3.858, 15.613], [1.66, 1.141, 9.699], [2.477, 4.132, 6.797], [10.492, 2.224, 7.973], [7.372, 4.371, 13.752], [6.461, 1.287, 13.794], [3.974, 10.256, 10.157], [2.007, 0.093, 12.037], [5.664, 2.043, 7.591], [4.088, 3.887, 6.65], [4.992, 8.235, 8.65], [2.825, 0.731, 10.799], [6.736, 4.058, 6.23], [1.226, 5.47, 10.684], [9.41, 3.754, 6.047], [3.6, 0.427, 23.582], [9.213, 0.388, 21.465], [2.188, 5.684, 24.067], [10.233, 9.118, 21.64], [2.494, 9.27, 21.745], [8.808, 2.185, 25.547], [8.81, 9.181, 25.548], [2.418, 5.629, 21.926], [1.072, 0.434, 23.782], [6.324, 3.935, 23.782], [0.75, 9.185, 25.594], [6.406, 5.775, 20.149], [10.104, 0.433, 25.174], [3.765, 9.262, 14.028], [4.97, 5.609, 21.553], [2.188, 9.184, 24.068], [5.095, 5.192, 18.751], [8.809, 5.685, 25.549], [0.035, 7.442, 19.751], [9.045, 3.938, 21.418], [10.453, 3.859, 19.809], [5.863, 2.47, 18.32], [10.208, 5.66, 21.545], [7.778, 4.736, 16.632], [3.876, 7.47, 21.542], [6.588, 2.023, 20.076], [8.852, 7.428, 23.59], [3.558, 9.182, 25.54], [8.852, 0.429, 23.591], [0.75, 2.185, 25.595], [1.253, 9.117, 19.993], [10.142, 1.903, 15.253], [1.196, 5.612, 19.973], [6.324, 0.436, 23.782], [3.599, 3.931, 23.584], [1.071, 3.934, 23.779], [4.852, 7.434, 25.169], [7.725, 7.413, 19.766], [7.44, 9.185, 24.075], [2.186, 2.185, 24.067], [7.72, 9.114, 21.936], [5.998, 2.184, 25.595], [5.028, 9.238, 21.834], [7.742, 2.151, 21.903], [7.697, 5.746, 21.906], [4.851, 0.433, 25.168], [10.104, 3.933, 25.173], [1.163, 2.197, 20.238], [2.447, 2.186, 21.955], [1.073, 7.433, 23.781], [6.325, 7.435, 23.784], [3.696, 3.972, 21.517], [4.852, 3.934, 25.168], [5.998, 5.683, 25.596], [7.484, 3.973, 20.025], [6.46, 9.189, 20.386], [5.193, 7.624, 19.923], [7.438, 2.185, 24.074], [3.557, 2.182, 25.538], [3.559, 5.685, 25.539], [0.752, 5.683, 25.594], [10.104, 7.433, 25.173], [4.973, 2.359, 21.285], [9.16, 7.392, 21.382], [3.601, 7.43, 23.582], [10.248, 2.185, 21.704], [2.577, 7.292, 20.077], [8.849, 3.932, 23.591], [7.439, 5.685, 24.076], [5.998, 9.186, 25.595], [3.866, 0.481, 21.422], [1.779, 5.827, 18.019], [4.914, 3.94, 12.685], [2.703, 0.793, 19.829], [4.298, 10.357, 16.405], [2.279, 9.577, 16.065], [5.198, 7.8, 15.072], [9.299, 8.07, 13.989], [1.391, 6.318, 13.31], [3.716, 7.118, 18.138], [2.219, 3.914, 12.557], [9.106, 4.082, 15.025], [3.074, 7.431, 16.002], [1.713, 1.651, 17.237], [2.12, 9.04, 18.18], [0.152, 0.408, 19.906], [5.653, 4.183, 16.86], [7.472, 7.979, 15.115], [9.789, 6.346, 15.481], [0.642, 9.212, 14.567], [0.27, 0.603, 13.48], [5.196, 5.491, 14.865], [5.765, 7.23, 17.088], [1.438, 5.943, 15.858], [8.407, 7.296, 11.834], [4.426, 1.082, 14.55], [2.26, 8.406, 12.674], [7.903, 6.868, 16.907], [8.669, 10.319, 13.287], [3.968, 1.352, 17.896], [2.519, 3.849, 19.932], [10.058, 4.546, 12.52]]}, "structure_after_r2SCAN": {"cell_angstrom": [10.5, 10.5, 31.0], "elements": "O O O Si O O Si O O Si Si Si O O Si Si O Si O Si O Si Si Si O O Si O Si O O O Si Si O O Si O O Si O O Si O O O O O O O O O O Si O Si Si O O Si O O O O O O O O Si O O O O Hf Hf O O O O O O O O Hf Hf O O Hf O O O Hf O O O O Hf Hf O O O O Hf O Hf O O O Hf O Hf Hf O O O O O Hf Hf Hf O O O Hf Hf O O Hf O Hf O O O Hf O Hf O O O O Hf O Hf O O O O Tb Tb Tb O Tb O Tb O O O O Tb O O O Tb O O Tb O Tb Tb Tb O Tb O O", "tags": "011011110011110001000010000011011101011110111101000011001110011110001010212112212221211212111111112222111222212212111221122122111222221121122211111111111111111111111111111111", "positions_angstrom": [[9.99, 1.163, 5.601], [7.134, 0.899, 11.26], [6.054, 6.428, 12.541], [6.334, 0.602, 7.391], [10.289, 7.986, 9.527], [5.257, 0.327, 19.469], [9.251, 3.475, 11.512], [0.025, 8.725, 11.999], [8.33, 4.993, 8.093], [7.31, 4.896, 9.357], [0.168, 1.767, 9.485], [4.525, 8.682, 10.169], [8.298, 9.209, 10.367], [10.489, 2.965, 10.571], [10.016, 8.405, 7.981], [2.273, 7.023, 7.211], [2.165, 5.665, 6.313], [6.81, 7.186, 11.323], [5.89, 4.426, 8.677], [10.462, 2.546, 6.39], [2.137, 4.033, 8.382], [7.879, 7.685, 6.168], [3.652, 3.646, 11.668], [8.198, 4.75, 6.476], [9.816, 9.944, 7.481], [5.176, 10.099, 6.839], [4.969, 8.501, 7.061], [7.59, 0.715, 6.372], [7.672, 1.048, 12.81], [6.94, 6.32, 9.981], [8.616, 7.689, 7.605], [3.622, 2.081, 11.256], [1.13, 5.093, 12.226], [9.485, 8.3, 10.894], [2.608, 6.528, 8.736], [8.041, 4.008, 10.548], [9.007, 10.452, 6.156], [4.261, 2.75, 15.866], [3.648, 4.637, 10.394], [7.916, 0.208, 10.044], [1.967, 1.279, 14.918], [3.49, 7.952, 6.616], [5.958, 4.952, 13.34], [5.922, 8.51, 11.05], [9.368, 0.877, 9.825], [7.802, 0.348, 19.592], [8.546, 9.016, 5.404], [8.872, 2.27, 12.566], [6.987, 0.029, 8.756], [0.841, 7.789, 7.26], [8.214, 6.169, 5.634], [1.482, 3.083, 6.029], [3.417, 7.828, 10.926], [1.062, 2.317, 15.878], [6.249, 7.796, 6.323], [5.566, 3.624, 7.278], [2.381, 5.171, 9.543], [1.012, 3.89, 15.415], [1.63, 1.096, 9.682], [2.477, 4.132, 6.797], [10.492, 2.224, 7.973], [7.43, 4.399, 13.56], [6.484, 1.4, 13.78], [3.935, 10.239, 10.156], [2.023, 0.175, 12.08], [5.664, 2.043, 7.591], [4.088, 3.887, 6.65], [4.992, 8.235, 8.65], [2.803, 0.742, 10.785], [6.736, 4.058, 6.23], [1.197, 5.446, 10.631], [9.41, 3.754, 6.047], [3.598, 0.451, 23.206], [9.22, 0.414, 21.081], [2.186, 5.708, 23.691], [10.237, 9.131, 21.302], [2.494, 9.304, 21.429], [8.806, 2.209, 25.171], [8.808, 9.205, 25.172], [2.376, 5.597, 21.554], [1.07, 0.458, 23.406], [6.322, 3.959, 23.406], [0.748, 9.209, 25.218], [6.361, 5.796, 19.892], [10.102, 0.457, 24.798], [3.807, 9.289, 13.911], [4.96, 5.685, 21.321], [2.186, 9.208, 23.692], [4.914, 5.048, 18.701], [8.807, 5.709, 25.173], [0.007, 7.445, 19.404], [9.05, 3.949, 21.042], [10.397, 3.942, 19.41], [5.941, 2.489, 17.958], [10.182, 5.685, 21.233], [7.766, 4.761, 16.539], [3.896, 7.532, 21.215], [6.607, 2.052, 19.734], [8.85, 7.452, 23.214], [3.556, 9.206, 25.164], [8.85, 0.453, 23.215], [0.748, 2.209, 25.219], [1.242, 9.132, 19.709], [10.044, 1.924, 15.316], [1.164, 5.614, 19.71], [6.322, 0.46, 23.406], [3.597, 3.955, 23.208], [1.069, 3.958, 23.403], [4.85, 7.458, 24.793], [7.712, 7.423, 19.35], [7.438, 9.209, 23.699], [2.184, 2.209, 23.691], [7.716, 9.121, 21.545], [5.996, 2.208, 25.219], [5.034, 9.29, 21.47], [7.753, 2.164, 21.534], [7.677, 5.806, 21.54], [4.849, 0.457, 24.792], [10.102, 3.957, 24.797], [1.134, 2.21, 19.688], [2.453, 2.21, 21.557], [1.071, 7.457, 23.405], [6.323, 7.459, 23.408], [3.687, 4.009, 21.115], [4.85, 3.958, 24.792], [5.996, 5.707, 25.22], [7.465, 4.014, 19.698], [6.444, 9.24, 20.019], [5.198, 7.642, 19.583], [7.436, 2.209, 23.698], [3.555, 2.206, 25.162], [3.557, 5.709, 25.163], [0.75, 5.707, 25.218], [10.102, 7.457, 24.797], [4.968, 2.404, 20.888], [9.139, 7.421, 21.016], [3.599, 7.454, 23.206], [10.24, 2.21, 21.218], [2.541, 7.316, 19.818], [8.847, 3.956, 23.215], [7.437, 5.709, 23.7], [5.996, 9.21, 25.219], [3.841, 0.541, 21.081], [1.792, 5.834, 17.756], [4.998, 3.906, 12.505], [2.662, 0.724, 19.493], [4.325, 10.478, 16.271], [2.38, 9.522, 15.859], [5.267, 7.692, 14.859], [9.276, 8.072, 13.944], [1.365, 6.344, 13.203], [3.67, 7.068, 17.908], [2.267, 3.942, 12.504], [9.077, 4.085, 14.982], [3.137, 7.392, 15.735], [1.51, 2.055, 17.421], [2.126, 8.971, 17.901], [0.112, 0.37, 19.507], [5.602, 4.318, 16.698], [7.468, 8.055, 15.102], [9.734, 6.353, 15.374], [0.632, 9.201, 14.487], [0.236, 0.635, 13.521], [5.176, 5.426, 14.655], [5.755, 6.901, 16.882], [1.406, 5.978, 15.65], [8.427, 7.308, 11.795], [4.403, 1.158, 14.427], [2.253, 8.425, 12.616], [7.958, 6.882, 16.891], [8.638, 10.329, 13.274], [3.977, 1.502, 17.716], [2.476, 3.848, 19.558], [10.077, 4.535, 12.488]]}, "notes_on_the_results": {"known_limit": "Where our DFT code holds a lanthanide's 4f shell in the core, it uses pslibrary's PAW files with an added f projector. That projector was set by agreement with VASP, so a repeat in VASP isn't wholly independent. "}, "run_times": ["melt and quench of 2 cells with the learned potential PET-MAD, 64 runs (174 atoms): 2,714 to 5,619 s each on 4 vCPUs (AMD EPYC, Intel Xeon).", "r²SCAN relaxation in our DFT code, 128 runs (174 atoms): 144 to 793 s each on 16 vCPUs (AMD EPYC, Intel Xeon).", "HSE06 single point in our DFT code, 4 runs (174 atoms): 538 to 1,112 s each on 16 vCPUs (AMD EPYC, Intel Xeon)."]}